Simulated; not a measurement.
{"series": "Monolayers with Cu on the site of a cation beside O on the site of an anion", "what_changes": "the host", "about": "These values are gathered from the members' own records, and the series may have further members that aren't given here. A pair of members is compared in the methods that have both. The methods disagree on it if two put it in opposite orders, each by more than any stated margin, and it's otherwise too close to tell if one is within that margin. Signs are counted likewise. A percentage is null where the mean size is within the margin. Agreement between methods doesn't show that they're right.", "quantities": [{"quantity": "the neutral defect's formation energy, with every element from its own phase, in eV", "methods_and_checks": ["Plane-wave DFT, of single defects or pairs in free-standing monolayers, in cells of 72 to 252 sites at Γ, with no spin–orbit coupling. Each charge's lowest shape and spin was searched for, and charged cells are corrected to a lone defect. HSE06, r²SCAN+rVV10 and rev-vdW-DF2 are relaxed on their own lattices. The screened hybrid, whose exact exchange follows the sheet's screening, is a single point on HSE06's structure. X_Y is X on a site of Y, v a vacancy, ad an adatom and i an interstitial. The levels missed their lab check, by about 15% of the gap against 12 that were measured on substrates, and ordered those no better than chance. HSE06's type of doping was right in 24 of 26 cases. No formation energy was checked against a measurement."], "members": [{"member": "Cu_Mo–O_S in MoS₂", "HSE06": 5.11, "r²SCAN+rVV10": 4.35, "rev-vdW-DF2": 4.31}, {"member": "Cu_W–O_Se in WSe₂", "HSE06": 3.2, "r²SCAN+rVV10": 2.5, "rev-vdW-DF2": 2.41}, {"member": "Cu_Mo–O_Se in MoSe₂", "HSE06": 3.95, "r²SCAN+rVV10": 3.22, "rev-vdW-DF2": 3.04}, {"member": "Cu_Mo–O_Te in MoTe₂", "note": "At the charge 0, r²SCAN+rVV10 has another shape or spin than HSE06, and rev-vdW-DF2 starts from that.", "HSE06": 1.83, "r²SCAN+rVV10": 1.26, "rev-vdW-DF2": 1.13}, {"member": "Cu_B–O_N in h-BN", "note": "The defect bends or strains the whole cell, so its energies depend on the cell's size, and a substrate would change them.", "HSE06": 4.19, "r²SCAN+rVV10": 4.36, "rev-vdW-DF2": 4.19}, {"member": "Cu_Pt–O_Se in PtSe₂", "note": "Its reservoir is a metal that HSE06 suits poorly.", "HSE06": 3.0, "r²SCAN+rVV10": 2.01, "rev-vdW-DF2": 1.76}, {"member": "Cu_Pd–O_Se in PdSe₂", "note": "Its reservoir is a metal that HSE06 suits poorly.", "HSE06": 1.29, "r²SCAN+rVV10": 0.67, "rev-vdW-DF2": 0.55}], "agreement": {"margin": 0.1, "all methods": {"on_each_member's_sign": {"agree": 7, "disagree": 0}, "on_each_pair's_order": {"agree": 20, "disagree": 0, "too_close_to_tell": 1}}, "r²SCAN+rVV10 against HSE06": {"on_each_member's_sign": {"agree": 7, "disagree": 0}, "on_each_pair's_order": {"agree": 20, "disagree": 0, "too_close_to_tell": 1}, "mean_difference": -0.6, "mean_absolute_difference_as_percent_of_the_mean_size": 20.1, "mean_absolute_difference_in_changes_between_members_as_percent_of_their_mean_size": 23.2}, "rev-vdW-DF2 against HSE06": {"on_each_member's_sign": {"agree": 7, "disagree": 0}, "on_each_pair's_order": {"agree": 21, "disagree": 0}, "mean_difference": -0.74, "mean_absolute_difference_as_percent_of_the_mean_size": 23.0, "mean_absolute_difference_in_changes_between_members_as_percent_of_their_mean_size": 24.5}}}, {"quantity": "the (+1/0) level, in eV above the middle of each method's own gap", "methods_and_checks": ["Plane-wave DFT, of single defects or pairs in free-standing monolayers, in cells of 72 to 252 sites at Γ, with no spin–orbit coupling. Each charge's lowest shape and spin was searched for, and charged cells are corrected to a lone defect. HSE06, r²SCAN+rVV10 and rev-vdW-DF2 are relaxed on their own lattices. The screened hybrid, whose exact exchange follows the sheet's screening, is a single point on HSE06's structure. X_Y is X on a site of Y, v a vacancy, ad an adatom and i an interstitial. The levels missed their lab check, by about 15% of the gap against 12 that were measured on substrates, and ordered those no better than chance. HSE06's type of doping was right in 24 of 26 cases. No formation energy was checked against a measurement."], "members": [{"member": "Cu_Mo–O_S in MoS₂", "note": "HSE06's gap is 2.22 eV.", "HSE06": -0.79, "screened hybrid": -0.77, "r²SCAN+rVV10": -0.74, "rev-vdW-DF2": -0.69}, {"member": "Cu_W–O_Se in WSe₂", "note": "HSE06's gap is 2.08 eV.", "HSE06": -0.82, "screened hybrid": -0.8, "r²SCAN+rVV10": -0.77, "rev-vdW-DF2": -0.74}, {"member": "Cu_Mo–O_Se in MoSe₂", "note": "HSE06's gap is 1.98 eV.", "HSE06": -0.72, "screened hybrid": -0.68, "r²SCAN+rVV10": -0.67, "rev-vdW-DF2": -0.65}, {"member": "Cu_Mo–O_Te in MoTe₂", "note": "HSE06's gap is 1.57 eV. At the charge +1, r²SCAN+rVV10 has another shape or spin than HSE06, and rev-vdW-DF2 starts from that. At the charge 0, r²SCAN+rVV10 has another shape or spin than HSE06, and rev-vdW-DF2 starts from that.", "HSE06": -0.67, "screened hybrid": -0.63, "r²SCAN+rVV10": -0.62, "rev-vdW-DF2": -0.6}, {"member": "Cu_B–O_N in h-BN", "note": "HSE06's gap is 5.67 eV.", "HSE06": -3.02, "screened hybrid": -2.87, "r²SCAN+rVV10": -2.93, "rev-vdW-DF2": -2.52}, {"member": "Cu_Pt–O_Se in PtSe₂", "note": "HSE06's gap is 1.98 eV.", "HSE06": -0.93, "screened hybrid": -0.89, "r²SCAN+rVV10": -0.98, "rev-vdW-DF2": -0.9}, {"member": "Cu_Pd–O_Se in PdSe₂", "note": "HSE06's gap is 2.21 eV.", "HSE06": -1.17, "screened hybrid": -1.03, "r²SCAN+rVV10": -0.9, "rev-vdW-DF2": -0.78}], "agreement": {"margin": 0.1, "all methods": {"on_each_member's_sign": {"agree": 7, "disagree": 0}, "on_each_pair's_order": {"agree": 12, "disagree": 1, "too_close_to_tell": 8}}, "screened hybrid against HSE06": {"on_each_member's_sign": {"agree": 7, "disagree": 0}, "on_each_pair's_order": {"agree": 16, "disagree": 0, "too_close_to_tell": 5}, "mean_difference": 0.0643, "mean_absolute_difference_as_percent_of_the_mean_size": 5.5, "mean_absolute_difference_in_changes_between_members_as_percent_of_their_mean_size": 7.8}, "r²SCAN+rVV10 against HSE06": {"on_each_member's_sign": {"agree": 7, "disagree": 0}, "on_each_pair's_order": {"agree": 16, "disagree": 0, "too_close_to_tell": 5}, "mean_difference": 0.0729, "mean_absolute_difference_as_percent_of_the_mean_size": 7.5, "mean_absolute_difference_in_changes_between_members_as_percent_of_their_mean_size": 12.9}, "rev-vdW-DF2 against HSE06": {"on_each_member's_sign": {"agree": 7, "disagree": 0}, "on_each_pair's_order": {"agree": 13, "disagree": 1, "too_close_to_tell": 7}, "mean_difference": 0.177, "mean_absolute_difference_as_percent_of_the_mean_size": 15.3, "mean_absolute_difference_in_changes_between_members_as_percent_of_their_mean_size": 25.7}}}, {"quantity": "the (0/-1) level, in eV above the middle of each method's own gap", "methods_and_checks": ["Plane-wave DFT, of single defects or pairs in free-standing monolayers, in cells of 72 to 252 sites at Γ, with no spin–orbit coupling. Each charge's lowest shape and spin was searched for, and charged cells are corrected to a lone defect. HSE06, r²SCAN+rVV10 and rev-vdW-DF2 are relaxed on their own lattices. The screened hybrid, whose exact exchange follows the sheet's screening, is a single point on HSE06's structure. X_Y is X on a site of Y, v a vacancy, ad an adatom and i an interstitial. The levels missed their lab check, by about 15% of the gap against 12 that were measured on substrates, and ordered those no better than chance. HSE06's type of doping was right in 24 of 26 cases. No formation energy was checked against a measurement."], "members": [{"member": "Cu_Mo–O_S in MoS₂", "note": "HSE06's gap is 2.22 eV.", "HSE06": 0.22, "screened hybrid": 0.23, "r²SCAN+rVV10": 0.24, "rev-vdW-DF2": 0.34}, {"member": "Cu_W–O_Se in WSe₂", "note": "HSE06's gap is 2.08 eV.", "HSE06": 0.1, "screened hybrid": 0.14, "r²SCAN+rVV10": 0.14, "rev-vdW-DF2": 0.12}, {"member": "Cu_Mo–O_Se in MoSe₂", "note": "HSE06's gap is 1.98 eV.", "HSE06": 0.05, "screened hybrid": 0.1, "r²SCAN+rVV10": 0.13, "rev-vdW-DF2": 0.24}, {"member": "Cu_Mo–O_Te in MoTe₂", "note": "HSE06's gap is 1.57 eV. At the charge 0, r²SCAN+rVV10 has another shape or spin than HSE06, and rev-vdW-DF2 starts from that. At the charge -1, r²SCAN+rVV10 has another shape or spin than HSE06, and rev-vdW-DF2 starts from that.", "HSE06": 0.03, "screened hybrid": 0.13, "r²SCAN+rVV10": 0.09, "rev-vdW-DF2": 0.08}, {"member": "Cu_B–O_N in h-BN", "note": "HSE06's gap is 5.67 eV.", "HSE06": 1.14, "screened hybrid": 1.43, "r²SCAN+rVV10": 0.92, "rev-vdW-DF2": 0.86}, {"member": "Cu_Pt–O_Se in PtSe₂", "note": "HSE06's gap is 1.98 eV.", "HSE06": -0.05, "screened hybrid": 0.06, "r²SCAN+rVV10": 0.14, "rev-vdW-DF2": 0.18}, {"member": "Cu_Pd–O_Se in PdSe₂", "note": "HSE06's gap is 2.21 eV.", "HSE06": 0.59, "screened hybrid": 0.65, "r²SCAN+rVV10": 0.61, "rev-vdW-DF2": 0.51}], "agreement": {"margin": 0.1, "all methods": {"on_each_member's_sign": {"agree": 3, "disagree": 0, "too_close_to_tell": 4}, "on_each_pair's_order": {"agree": 11, "disagree": 0, "too_close_to_tell": 10}}, "screened hybrid against HSE06": {"on_each_member's_sign": {"agree": 3, "disagree": 0, "too_close_to_tell": 4}, "on_each_pair's_order": {"agree": 13, "disagree": 0, "too_close_to_tell": 8}, "mean_difference": 0.0943, "mean_absolute_difference_as_percent_of_the_mean_size": 30.3, "mean_absolute_difference_in_changes_between_members_as_percent_of_their_mean_size": 21.2}, "r²SCAN+rVV10 against HSE06": {"on_each_member's_sign": {"agree": 3, "disagree": 0, "too_close_to_tell": 4}, "on_each_pair's_order": {"agree": 13, "disagree": 0, "too_close_to_tell": 8}, "mean_difference": 0.0271, "mean_absolute_difference_as_percent_of_the_mean_size": 28.9, "mean_absolute_difference_in_changes_between_members_as_percent_of_their_mean_size": 28.6}, "rev-vdW-DF2 against HSE06": {"on_each_member's_sign": {"agree": 3, "disagree": 0, "too_close_to_tell": 4}, "on_each_pair's_order": {"agree": 14, "disagree": 0, "too_close_to_tell": 7}, "mean_difference": 0.0357, "mean_absolute_difference_as_percent_of_the_mean_size": 44.5, "mean_absolute_difference_in_changes_between_members_as_percent_of_their_mean_size": 44.7}}}]}